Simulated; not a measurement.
{"formula": "Fe3Cr12S20", "space_group": "P-1", "property": "orbital make-up of the electronic states", "method": {"name": "r²SCAN, with Löwdin's projections of the states", "program": "our DFT code", "known_error": "In our tests on 61 crystals, our DFT code and VASP agreed within 0.05 eV on a centre and 1 point on a share nine times in ten, but another choice of orbitals often changes a share by 10 to 60% of itself, and typically moves a centre by 0.1 eV, or by 0.3 for an early metal's d and 0.7 for a metal's p."}, "notes": ["Our DFT code projects the states on free atoms' orbitals, made orthogonal by Löwdin's method, and our own script averages over energy, so counts and shares are approximate.", "A shell's centre is the mean energy of the middle 80% of its filled states, over all its element's atoms, and its marks are the means around their 10% and 90% points. Its count includes its share of the bonds, so a formally empty shell has one too.", "Energies are from the Fermi level, and states are counted down to −12 eV, or −17 for Cr 3d and S 3p. A shell may have gaps between its marks, so its centre is a mean and needn't be a level. Weight in a distant band can pull a mark far out, and the centre too.", "Densities of states are of both spins, and are converged to about 5%, except beside narrow peaks and in dips. Those at the Fermi level are averaged over about 0.1 eV, so beside a steep edge they take in its tail.", "The rest of the states lies in shells that aren't named, such as most elements' outer s, or in no orbital, as between the atoms. Most metals' empty p shells aren't projected on, so their neighbours' counts and shares take in part of that weight.", "The remaining notes are on the crystal's structure and ground state.", "Without a U, r²SCAN can turn an insulating sulfide or selenide with moments into a metal, as r²SCAN did GaV₄S₈ in our tests, though most such metals had no gap in HSE06 either.", "r²SCAN can give a metal moments that are too large, or that the real one lacks, and can choose the wrong order.", "r²SCAN's large moments on Cr made several metals' volumes over 5% too large in our tests.", "r²SCAN puts the magnetic metals Cr, Fe and Co too low in energy beside many of their compounds, so this crystal's energy above the hull may be too high."], "caution": "The crystal's structure or ground state is in some doubt; see the notes after the results.", "values": {"filled_shells": {"Fe 3d": {"electrons_per_atom": 6.4, "centre_eV": -3.37, "lower_mark_eV": -5.5, "upper_mark_eV": -0.7}, "Cr 3d": {"electrons_per_atom": 4.7, "centre_eV": -3.0, "lower_mark_eV": -6.3, "upper_mark_eV": -1.4}, "S 3p": {"electrons_per_atom": 4.7, "centre_eV": -4.17, "lower_mark_eV": -6.2, "upper_mark_eV": -1.8}}, "states_at_the_fermi_level_per_eV_per_atom": 0.21, "mean_states_per_eV_per_atom_in_ranges_from_the_fermi_level": {"−1.5 to 0 eV": 0.33, "−0.3 to 0 eV": 0.17, "0 to 0.3 eV": 0.24, "0 to 1.5 eV": 0.53}, "shares_at_the_fermi_level_percent": {"Cr 3d": 48, "Fe 3d": 25, "S 3p": 19, "the rest": 8}, "states_at_the_fermi_level_per_eV_per_atom_of_its_element": {"Fe 3d": 0.61, "Cr 3d": 0.3, "S 3p": 0.069}}, "structure": {"cell": {"a": 8.233, "b": 8.274, "c": 9.186, "alpha": 76.9, "beta": 76.46, "gamma": 86.72}, "sites": [["Fe", "1a", 0, 0, 0], ["Fe", "2i", 0.3984, 0.3976, 0.3982], ["Cr", "2i", 0.06, 0.5295, 0.8059], ["Cr", "2i", 0.1449, 0.6655, 0.3925], ["Cr", "2i", 0.2002, 0.1997, 0.2001], ["Cr", "2i", 0.256, 0.7349, 0.0105], ["Cr", "2i", 0.3451, 0.8655, 0.5928], ["Cr", "2i", 0.4607, 0.9276, 0.2079], ["S", "2i", 0.001, 0.2558, 0.8053], ["S", "2i", 0.1012, 0.3684, 0.3954], ["S", "2i", 0.0975, 0.828, 0.804], ["S", "2i", 0.2016, 0.9421, 0.3925], ["S", "2i", 0.1999, 0.458, 1.0085], ["S", "2i", 0.3022, 0.5707, 0.5957], ["S", "2i", 0.2971, 0.0322, 0.0064], ["S", "2i", 0.3976, 0.1427, 0.5927], ["S", "2i", 0.4011, 0.6547, 0.2072], ["S", "2i", 0.5024, 0.7726, 0.7981]], "relaxed_in": "r²SCAN", "starting_structure": "a calculated one from the Materials Project"}, "ground_state": {"method": "r²SCAN", "program": "our DFT code", "energy_above_hull_meV_per_atom": 19, "magnetic_order": "ferrimagnetic", "kind_of_order_is_decided_in_this_method": false}, "notes_on_the_results": {"notes": ["Within 1.5 eV of the Fermi level the density of states, per eV and atom and averaged over about 0.1 eV, is highest (1.08) at the upper end of that range. Within 1.5 eV of the Fermi level it is lowest (0.043) at −0.75 eV.", "The remaining notes are on the crystal's structure and ground state.", "The magnetic order is undecided, since the lowest states are too close to rank with confidence."]}, "run_times": {"this_property": ["Our DFT code, r²SCAN single point with density of states (35 atoms, 100 k-points, 8×8×8 k-mesh for the density of states, spin-polarised): 11 min on 16 vCPUs (AMD EPYC)."]}}